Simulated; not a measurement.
{"formula": "Ac2InCrS6", "space_group": "P2_1/c", "property": "magnetic ground state among collinear orders", "method": {"name": "r²SCAN", "program": "dft", "known_error": "On insulators without a U in our tests, it told rightly whether a magnet has a net moment or is an antiferromagnet in 124 of 135, missed measured ordered moments by 0.4 μB on average, and gave an order to 9 of 22 that really have none."}, "notes": ["The moments are spins alone, and a site's is that within a sphere whose radius is about 0.4 of its atom's shortest bond.", "The values with spin–orbit coupling rest on a further run, with no atom moved and the spins started along c. All the others leave it out."], "caution": "Some of these results are doubtful; see the notes after them.", "values": {"magnetic_order": "ferromagnetic", "kind_of_order_is_decided_in_this_method": true, "net_moment_μB_per_formula_unit": 3.0, "magnetisation_T": 0.15, "site_moments_μB": {"Cr": 2.76}, "with_spin_orbit": {"sizes_of_spin_moments_μB": {"Cr": 2.76}, "net_spin_moment_μB_per_formula_unit": 3.0}, "without_it_on_the_same_k_points": {"sizes_of_spin_moments_μB": {"Cr": 2.76}, "net_spin_moment_μB_per_formula_unit": 3.0}, "list_of_orders": [{"order": "parallel spins", "energy_meV_per_magnetic_atom": 0}, {"order": "spins opposed in half of the Cr–Cr pairs at 6.68 Å, 1/4 at 6.88 Å and none at 7.19 Å", "energy_meV_per_magnetic_atom": 1.5}, {"order": "spins opposed in none of the Cr–Cr pairs at 6.68 Å, half at 6.88 Å and none at 7.19 Å", "energy_meV_per_magnetic_atom": 2.5}, {"order": "spins opposed in all of the Cr–Cr pairs at 6.68 Å, half at 6.88 Å and none at 7.19 Å", "energy_meV_per_magnetic_atom": 3.1}]}, "structure": {"cell": {"a": 6.68, "b": 7.186, "c": 11.714, "beta": 124.63}, "sites": [["In", "2a", 0, 0, 0], ["Cr", "2d", 0.5, 0, 0.5], ["Ac", "4e", 0.279, 0.089, 0.7501], ["S", "4e", 0.1619, 0.0131, 0.2586], ["S", "4e", 0.2447, 0.684, 0.0453], ["S", "4e", 0.3689, 0.2025, 0.0481]], "relaxed_in": "r²SCAN", "starting_structure": "a calculated one from the Alexandria database"}, "ground_state": {"method": "r²SCAN", "program": "dft", "energy_above_hull_meV_per_atom": 14}, "notes_on_the_results": {"notes": ["By their coarse meshes of k-points, the list's energies can be several meV off.", "This is the lowest state found from ten collinear starts. The list's distances and energies, per Cr, are from rougher runs with fewer k-points, on the structure relaxed from parallel spins. With the full k-points, and relaxed only where that promised a gain, the best other state of short period (spins opposed in all of the pairs at 6.68 Å, half at 6.88 Å and none at 7.19 Å) lies 3.1 meV per Cr higher. An order that turns over less often, as with two layers up and two down, or unevenly, as with one spin in four, lies closer to parallel spins, at +1.5 meV per Cr with the full k-points, but isn't counted as the best other state. At least one more order whose period is longer than the shortest in its direction lies closer too, and isn't counted either. The list leaves out further states, from +4.6 up.", "Without a U, the gap in r²SCAN of a compound with moments on an open d shell can be several times too narrow."]}}